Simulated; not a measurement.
{"formula": "KAgUTe3", "space_group": "Cmcm", "property": "band gap", "method": {"name": "HSE06, without phonons or spin–orbit coupling", "program": "dft", "known_error": "We have no test on such magnets, and in our tests on four magnetic dioxides of actinides HSE06 missed the measured gap by 0.3 eV on average."}, "notes": ["Whether the gap is direct is judged in the zone of the magnetic cell, which is twice as large as the crystal's primitive cell and folds its bands.", "Spin–orbit coupling, which is left out, splits a partly filled f shell, and may change this gap markedly.", "The remaining notes are on the crystal's structure and ground state.", "A partly filled 5f shell has several states in r²SCAN, and a calculation can end in one that is up to 0.1 eV per atom above the lowest, with another gap and another ranking of the magnetic orders.", "The ground state's moments on uranium are the spins alone, without the orbital moments that spin–orbit coupling brings. The real moments on uranium, and their order, may be quite different, or they may vanish.", "r²SCAN+rVV10 can choose the wrong magnetic order, or give one to a crystal that really has none."], "caution": "The crystal's structure or ground state is in some doubt; see the notes after the results.", "values": {"band_gap_eV": 1.45, "gap_type": "indirect", "least_direct_gap_eV": 1.67, "band_gap_with_spin_orbit_eV": null}, "structure": {"cell": {"a": 4.424, "b": 15.362, "c": 11.497}, "sites": [["K", "4c", 0, 0.2463, 0.25], ["Ag", "4c", 0, 0.537, 0.25], ["U", "4a", 0, 0, 0], ["Te", "4c", 0, 0.9257, 0.25], ["Te", "8f", 0, 0.364, 0.5499]], "relaxed_in": "r²SCAN+rVV10", "starting_structure": "a calculated one from the Open Quantum Materials Database"}, "ground_state": {"method": "r²SCAN+rVV10", "program": "dft", "energy_above_hull_meV_per_atom": 0, "band_gap_eV": 0.53, "band_gap_with_spin_orbit_eV": 0.41, "magnetic_order": "antiferromagnetic"}, "notes_on_the_results": {"notes": ["HSE06 with spin–orbit coupling isn't set up here for magnets. The change that the coupling makes in r²SCAN+rVV10 would leave a gap of 1.33 eV, but what it does to this partly filled shell there needn't hold in HSE06.", "The remaining notes are on the crystal's structure and ground state.", "The ground state's band edges weren't searched for again with spin–orbit coupling, so its gap with that may be too wide."]}, "run_times": {"this_property": ["HSE06 single point with band energies, 2 runs (24 atoms, 12 k-points, bands at 8 k-points, spin-polarised): 96 to 98 min each on 32 vCPUs (Intel Xeon).", "PBEsol+U single point, 2 runs (24 atoms, 4 k-points, spin-polarised): 64 s to 13 min each on 4 vCPUs (Intel Xeon).", "PBEsol+U search for the lowest filling of the orbitals (24 atoms, 4 k-points, spin-polarised, light settings): 15 min on 4 vCPUs (Intel Xeon).", "Together these used 105 vCPU-hours."]}}